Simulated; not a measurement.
{"formula": "Rb2BaO2", "space_group": "P-3m1", "property": "band gap", "method": {"name": "HSE06, without phonons or spin–orbit coupling, but for the values that name the coupling", "program": "dft", "known_error": "In our tests on 150 semiconductors to which it gave 1 to 4 eV, HSE06 missed the measured gap by 0.3 eV on average, and was up to about 1 eV too narrow in ionic ones."}, "caution": "The crystal's structure or ground state is in some doubt; see the notes after the results.", "values": {"band_gap_eV": 2.41, "gap_type": "indirect", "valence_top_at": "M", "conduction_bottom_at": "Γ", "least_direct_gap_eV": 2.83, "least_direct_gap_at": "Γ", "band_gap_with_spin_orbit_eV": 2.4}, "structure": {"cell": {"a": 4.031, "c": 8.594}, "sites": [["Rb", "2d", "1/3", "2/3", 0.3347], ["Ba", "1a", 0, 0, 0], ["O", "2d", "1/3", "2/3", 0.8221]], "relaxed_in": "r²SCAN+rVV10", "starting_structure": "a calculated one from the Alexandria database"}, "ground_state": {"method": "r²SCAN+rVV10", "program": "dft", "energy_above_hull_meV_per_atom": 48, "band_gap_eV": 1.58, "magnetic_order": "none"}, "notes_on_the_results": {"notes": ["The gap with spin–orbit coupling is HSE06's, less the 0.01 eV that the coupling takes from the gap in r²SCAN on this structure.", "The remaining notes are on the crystal's structure and ground state.", "The crystal's relaxation moved far from the starting structure.", "The crystal's relaxation began in space group C2/m with 5 atoms in the primitive cell, and ended within 0.03 Å of the higher symmetry of space group P-3m1.", "Another structure of this formula, one from Alexandria in space group P2_1/c, lies 14 meV per atom below the crystal."]}, "run_times": {"this_property": ["HSE06 single point with band energies (5 atoms, 72 k-points, bands at 1 k-point): 5 s on 16 vCPUs (Intel Xeon).", "r²SCAN single point, 2 runs (5 atoms): 6 s (72 k-points) and 8 s (405 k-points) on 4 vCPUs (Intel Xeon).", "r²SCAN single point with band energies, 2 runs (5 atoms, 72 k-points): 6 s (bands at 18 k-points) and 7 s (bands at 82 k-points) on 4 vCPUs (Intel Xeon).", "r²SCAN+SOC single point with band energies (5 atoms, 72 k-points, with a search for the band edges over many further k-points): 11 s on 16 vCPUs (Intel Xeon).", "Together these used 6.1 vCPU-minutes.", "Of these, the runs added for a study of the band edges with spin–orbit coupling (methods run: r²SCAN, r²SCAN+SOC) used 4.7 vCPU-minutes.", "A calculation may also rest on runs that weren't added for it."]}}